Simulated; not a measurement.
{"material": "amorphous SiO₂/largely crystalline HfO₂ with an oxide layer of 75% Ga and 25% W", "family": "dipole layers between amorphous silica and largely crystalline hafnia", "design": {"dopant": "W", "codopant": "Ga", "share": 75}, "added_cations_1e14_per_cm2": {"Ga": 5.44, "W": 1.81}, "method": "Learned potentials made this structure. NEP89 quenched the two films, and PET-MAD relaxed them, and then, with every mass set to 25 u, melted the middle of the stack at 5000 K, held it at 3200 K for 4.5 ps, cooled it to 1400 K in 9 ps and then to 100 K, and relaxed it. r²SCAN at 500 eV (PAW, Γ point, dipole correction) then relaxed it for up to 12 steps, towards 0.12 eV/Å. Atoms tagged 0 stayed where the potentials put them, and those tagged 2 moved as one body. The undoped stacks' and crystalline oxides' values were calculated beforehand in the DFT code, with the same PAW files. A threshold shift is the vacuum step of a blank, which is the same stack with a layer of HfO₂, less this stack's.", "check_against_measurements": "This method missed its check: for six elements, differences between mean shifts were 0.32 V off, where 0.25 was allowed and predicting no change gives 0.44. That supports a large change's direction, and not its size. The other quantities are unchecked. No measured shift was compared for Ga. No measured shift was compared for W.", "limits": "There is no silicon channel, gate metal or fixed charge, and the layer was put at the interface by hand. The potentials have no explicit long-range electrostatics. PET-MAD's energies favour large dipoles more than r²SCAN's do, so it probably exaggerates differences between layers. The slab's free faces can set its gap. The melt's height is fixed by an assumed volume for each oxide, which the added thickness mostly repeats.", "note": "This is one small glass. Its step scatters from glass to glass by 0.6 to 1.2 V, depending on the layer, so only the mean of many is a prediction. A state's shares are as the DFT code divides it among the atoms, and another division would give other shares.", "zero_of_the_shifts": "The blank only adds HfO₂ to HfO₂, which should shift nothing, yet its vacuum step lies 0.26 ± 0.05 V from that of the stack with no layer, for an unknown cause. So the zero of these shifts is unsure by about that much, and those from the blank were mostly more negative than the measured ones.", "threshold_shift_of_all_cells_V": {"mean": 0.185, "standard_error": 0.071, "cells": 127, "mean_from_the_stack_with_no_layer": 0.453}, "r2SCAN": {"vacuum_step_hafnia_less_silica_eV": -2.295, "slab_gap_eV": 1.838, "highest_filled_state_shares": {"O": 0.94, "Si": 0.06, "Hf": 0.0, "Ga": 0.0, "W": 0.0}, "lowest_empty_state_shares": {"O": 0.38, "Si": 0.0, "Hf": 0.06, "Ga": 0.0, "W": 0.56}, "threshold_shift_V": 0.669, "largest_force_left_eV_per_angstrom": 0.262, "dopants": {"Ga": {"effective_coordination_number": 4.41, "oxygen_bond_angstrom": 1.895, "share_of_its_oxygens_on_Si": 0.3, "share_of_its_oxygens_on_Hf": 0.65}, "W": {"effective_coordination_number": 5.37, "oxygen_bond_angstrom": 1.882, "share_of_its_oxygens_on_Si": 0.09, "share_of_its_oxygens_on_Hf": 0.64}}, "Si_O_Si_bridges": 43, "oxygens_on_one_Si": 11, "O_O_bonds": 0}, "structure_from_the_learned_potentials": {"cell_angstrom": [10.5, 10.5, 29.0], "elements": "O Si O O O O O O O O O O O Si Si Si O O Si Si O O O O Si Si O Si Si O Si O Si O O O O Si O Si Si O O O Si O O O O O Si O O O O O O O Si O Si O Si O O Si Si Si Si O O O O Hf O O O Hf O O O Hf O O Hf O O Hf Hf O O Hf O O O O Hf O O O O Hf Hf O Hf O Hf Hf O Hf O O O Hf O O Hf O O Hf O O O Hf Hf O Hf O O O O Hf Hf O O Hf O O O O O Hf O O O O Ga O Ga O Ga W Ga Ga O O O O O O O W O Ga O O O", "tags": "10011000111011110011001000001110011011000111110101101001111000011100110012112122211122112221111112212122222121121222112122112111221221122111222111111111111111111111111", "positions_angstrom": [[6.667, 8.863, 12.424], [8.002, 7.991, 6.044], [7.133, 3.147, 7.415], [8.433, 5.983, 8.822], [2.692, 7.956, 12.794], [8.863, 3.274, 5.508], [6.727, 7.056, 5.658], [1.797, 2.548, 8.494], [8.923, 7.544, 12.791], [0.357, 3.855, 16.222], [5.649, 3.318, 12.155], [3.029, 1.208, 6.58], [8.9, 9.941, 11.573], [5.814, 10.192, 11.998], [2.364, 6.548, 13.601], [9.921, 10.297, 16.244], [7.755, 9.486, 5.383], [6.931, 1.698, 5.158], [6.847, 2.985, 11.155], [2.091, 8.298, 11.32], [6.109, 5.636, 7.79], [7.339, 0.576, 7.519], [2.152, 6.854, 10.597], [2.779, 5.827, 8.396], [5.842, 5.8, 6.203], [6.678, 1.872, 8.286], [9.803, 2.257, 7.963], [6.895, 0.259, 5.96], [4.308, 9.136, 9.625], [0.473, 9.022, 16.524], [9.676, 6.212, 13.288], [10.271, 7.116, 8.176], [10.006, 3.238, 6.645], [0.62, 8.88, 11.319], [8.273, 2.88, 11.993], [5.298, 10.439, 5.962], [6.864, 4.394, 10.221], [9.813, 3.508, 11.874], [10.113, 4.796, 7.09], [2.876, 5.554, 6.796], [8.895, 7.682, 8.834], [6.962, 1.982, 9.853], [10.439, 3.298, 10.383], [5.45, 9.965, 10.426], [8.122, 8.484, 11.754], [9.632, 5.086, 12.113], [8.03, 8.326, 7.629], [4.107, 5.006, 10.459], [1.516, 6.285, 6.211], [6.752, 0.962, 12.294], [10.147, 9.879, 10.486], [4.183, 9.732, 8.128], [0.123, 2.72, 13.02], [0.881, 2.665, 5.996], [4.234, 6.1, 6.073], [8.004, 7.757, 10.32], [2.314, 2.276, 14.749], [2.966, 9.383, 10.492], [3.424, 6.27, 9.785], [3.01, 3.944, 6.603], [10.464, 6.344, 6.752], [6.355, 4.455, 5.388], [4.367, 0.51, 7.166], [0.747, 6.428, 13.582], [9.664, 9.174, 9.17], [7.096, 5.263, 8.96], [2.219, 2.569, 6.914], [7.271, 3.165, 5.802], [0.354, 2.203, 9.244], [4.505, 7.514, 9.567], [9.401, 7.14, 5.746], [5.075, 1.674, 8.068], [0.452, 9.998, 19.612], [9.194, 10.219, 23.414], [3.941, 10.01, 20.143], [2.211, 7.434, 18.073], [5.694, 8.756, 22.02], [9.132, 6.108, 19.677], [2.194, 0.978, 21.834], [2.195, 3.504, 22.022], [7.445, 1.012, 23.789], [7.645, 8.775, 18.312], [4.12, 1.769, 17.056], [0.461, 1.054, 15.996], [7.443, 7.637, 22.31], [3.943, 6.263, 23.781], [5.643, 9.63, 18.61], [2.48, 8.588, 16.1], [2.195, 10.221, 23.415], [3.946, 9.071, 23.841], [9.192, 0.973, 21.831], [5.829, 0.739, 19.808], [7.413, 2.128, 20.216], [6.454, 1.47, 17.965], [1.572, 0.276, 12.861], [7.424, 7.333, 20.055], [7.439, 3.292, 18.478], [3.945, 1.013, 23.785], [2.195, 8.754, 22.023], [3.563, 7.538, 20.192], [5.695, 6.23, 21.828], [2.219, 5.877, 19.664], [3.944, 2.388, 22.314], [9.194, 3.499, 22.025], [5.694, 4.972, 23.41], [7.441, 3.823, 23.84], [3.943, 7.639, 22.312], [0.56, 3.363, 18.205], [7.443, 9.071, 23.837], [5.58, 0.178, 16.54], [4.027, 2.047, 19.942], [0.446, 3.82, 23.84], [5.576, 4.134, 18.324], [5.695, 10.222, 23.414], [9.196, 8.75, 22.022], [0.442, 6.261, 23.79], [9.334, 0.81, 19.651], [3.94, 5.016, 20.184], [9.198, 6.222, 21.829], [2.182, 0.669, 19.731], [2.189, 6.227, 21.831], [3.945, 3.822, 23.84], [0.302, 4.877, 19.504], [7.906, 1.301, 13.961], [0.444, 7.634, 22.315], [1.782, 1.769, 18.072], [5.718, 5.739, 19.751], [4.425, 10.455, 12.864], [0.445, 9.07, 23.842], [7.444, 6.264, 23.781], [6.961, 9.253, 16.559], [2.194, 4.971, 23.413], [7.443, 2.386, 22.315], [7.556, 4.76, 19.914], [2.461, 4.274, 18.28], [0.445, 2.385, 22.314], [5.694, 3.505, 22.02], [7.684, 10.11, 19.861], [3.148, 5.227, 13.173], [0.53, 2.061, 20.198], [5.697, 0.979, 21.833], [9.194, 4.97, 23.414], [0.442, 1.01, 23.786], [8.762, 2.81, 15.009], [5.276, 7.186, 18.448], [9.124, 10.257, 17.704], [0.506, 8.41, 18.563], [2.73, 6.967, 15.129], [9.09, 4.49, 15.843], [2.603, 9.843, 18.127], [3.974, 3.177, 18.373], [2.977, 1.056, 13.365], [0.335, 2.574, 14.819], [4.006, 4.122, 12.024], [9.318, 7.562, 18.24], [6.306, 1.112, 15.007], [8.544, 4.772, 17.567], [0.486, 7.291, 20.168], [3.064, 10.391, 15.227], [9.272, 2.32, 18.311], [4.322, 8.803, 16.805], [4.01, 8.639, 18.753], [0.309, 0.805, 10.058], [2.45, 1.292, 16.376], [8.923, 5.765, 14.64], [3.141, 2.421, 12.225], [8.988, 10.412, 14.924]]}, "structure_after_r2SCAN": {"cell_angstrom": [10.5, 10.5, 29.0], "elements": "O Si O O O O O O O O O O O Si Si Si O O Si Si O O O O Si Si O Si Si O Si O Si O O O O Si O Si Si O O O Si O O O O O Si O O O O O O O Si O Si O Si O O Si Si Si Si O O O O Hf O O O Hf O O O Hf O O Hf O O Hf Hf O O Hf O O O O Hf O O O O Hf Hf O Hf O Hf Hf O Hf O O O Hf O O Hf O O Hf O O O Hf Hf O Hf O O O O Hf Hf O O Hf O O O O O Hf O O O O Ga O Ga O Ga W Ga Ga O O O O O O O W O Ga O O O", "tags": "10011000111011110011001000001110011011000111110101101001111000011100110012112122211122112221111112212122222121121222112122112111221221122111222111111111111111111111111", "positions_angstrom": [[6.856, 9.084, 12.455], [8.002, 7.991, 6.044], [7.133, 3.147, 7.415], [8.381, 6.029, 8.899], [2.682, 8.062, 12.961], [8.863, 3.274, 5.508], [6.727, 7.056, 5.658], [1.797, 2.548, 8.494], [9.098, 7.69, 12.8], [0.615, 3.916, 15.955], [5.797, 3.382, 12.18], [3.029, 1.208, 6.58], [9.07, 10.057, 11.589], [6.001, 10.311, 11.816], [2.438, 6.502, 13.588], [10.204, 10.334, 15.909], [7.755, 9.486, 5.383], [6.931, 1.698, 5.158], [6.948, 2.841, 11.175], [2.236, 8.358, 11.383], [6.109, 5.636, 7.79], [7.339, 0.576, 7.519], [2.378, 6.891, 10.716], [2.779, 5.827, 8.396], [5.842, 5.8, 6.203], [6.678, 1.872, 8.286], [9.803, 2.257, 7.963], [6.895, 0.259, 5.96], [4.437, 9.13, 9.588], [0.742, 9.039, 16.21], [9.753, 6.273, 13.164], [10.271, 7.116, 8.176], [10.006, 3.238, 6.645], [0.77, 8.93, 11.243], [8.454, 2.883, 11.945], [5.298, 10.439, 5.962], [6.959, 4.266, 10.175], [9.916, 3.66, 11.737], [10.113, 4.796, 7.09], [2.876, 5.554, 6.796], [8.895, 7.682, 8.834], [7.055, 1.924, 9.814], [10.474, 3.426, 10.248], [5.673, 9.923, 10.282], [8.273, 8.604, 11.764], [9.571, 5.219, 11.941], [8.03, 8.326, 7.629], [4.3, 5.053, 10.343], [1.516, 6.285, 6.211], [6.88, 1.15, 12.029], [10.263, 9.922, 10.431], [4.183, 9.732, 8.128], [0.378, 2.973, 12.826], [0.881, 2.665, 5.996], [4.234, 6.1, 6.073], [8.08, 7.853, 10.365], [2.593, 2.399, 14.502], [3.198, 9.392, 10.602], [3.528, 6.298, 9.727], [3.01, 3.944, 6.603], [10.464, 6.344, 6.752], [6.355, 4.455, 5.388], [4.367, 0.51, 7.166], [0.848, 6.296, 13.414], [9.709, 9.201, 9.158], [7.099, 5.199, 8.947], [2.219, 2.569, 6.914], [7.271, 3.165, 5.802], [0.366, 2.243, 9.208], [4.602, 7.522, 9.47], [9.401, 7.14, 5.746], [5.075, 1.674, 8.068], [0.709, 10.034, 19.198], [9.447, 10.205, 23.023], [4.059, 9.88, 19.75], [2.493, 7.609, 17.853], [5.947, 8.742, 21.63], [9.34, 6.133, 19.277], [2.447, 0.965, 21.443], [2.448, 3.49, 21.632], [7.698, 0.999, 23.399], [7.675, 8.757, 17.876], [4.397, 2.008, 16.754], [0.796, 1.049, 15.662], [7.696, 7.623, 21.92], [4.195, 6.25, 23.391], [5.704, 9.878, 18.081], [2.735, 8.732, 15.619], [2.448, 10.207, 23.025], [4.198, 9.058, 23.451], [9.445, 0.959, 21.44], [6.059, 0.837, 19.386], [7.666, 2.147, 19.836], [6.706, 1.616, 17.588], [1.778, 0.365, 12.75], [7.698, 7.346, 19.765], [7.672, 3.371, 18.154], [4.197, 0.999, 23.395], [2.447, 8.74, 21.632], [4.087, 7.364, 19.752], [5.948, 6.216, 21.438], [2.461, 5.902, 19.309], [4.197, 2.374, 21.924], [9.447, 3.485, 21.635], [5.947, 4.959, 23.02], [7.694, 3.809, 23.45], [4.196, 7.626, 21.922], [0.762, 3.435, 17.948], [7.696, 9.057, 23.446], [5.73, 0.346, 16.112], [4.265, 2.054, 19.58], [0.698, 3.806, 23.45], [5.86, 4.304, 17.906], [5.948, 10.208, 23.023], [9.449, 8.736, 21.632], [0.694, 6.247, 23.4], [9.523, 0.801, 19.226], [4.191, 4.903, 19.733], [9.45, 6.209, 21.439], [2.409, 0.699, 19.32], [2.441, 6.214, 21.441], [4.198, 3.809, 23.449], [0.562, 4.916, 19.277], [8.244, 1.348, 13.661], [0.697, 7.62, 21.925], [2.027, 1.895, 17.756], [5.936, 5.852, 19.376], [4.623, 10.598, 12.634], [0.698, 9.056, 23.451], [7.696, 6.25, 23.391], [7.124, 9.415, 16.144], [2.447, 4.958, 23.023], [7.696, 2.372, 21.925], [7.737, 4.814, 19.609], [2.65, 4.403, 17.895], [0.698, 2.371, 21.924], [5.947, 3.492, 21.629], [7.832, 10.116, 19.4], [3.362, 5.318, 13.086], [0.75, 2.069, 19.821], [5.95, 0.966, 21.443], [9.447, 4.957, 23.023], [0.695, 0.997, 23.395], [9.038, 2.803, 14.815], [5.825, 7.443, 18.082], [9.38, 10.317, 17.328], [0.649, 8.456, 18.169], [2.713, 6.864, 15.141], [9.36, 4.498, 15.605], [2.946, 10.021, 17.594], [4.226, 3.384, 18.1], [3.197, 1.218, 13.108], [0.609, 2.63, 14.586], [4.208, 4.218, 11.921], [9.448, 7.637, 17.864], [6.624, 1.262, 14.676], [8.921, 4.845, 17.372], [0.705, 7.339, 19.759], [3.583, 10.592, 14.963], [9.494, 2.366, 17.958], [4.522, 8.626, 16.399], [4.222, 8.638, 18.316], [0.376, 0.873, 10.058], [2.773, 1.403, 16.13], [8.998, 5.818, 14.51], [3.271, 2.533, 11.913], [9.307, 10.426, 14.575]]}, "run_times": ["melt and quench of 2 cells with the learned potential PET-MAD, 64 runs (167 atoms): 2,090 to 6,713 s each on 4 vCPUs (AMD EPYC, Intel Xeon).", "r²SCAN relaxation, 127 runs (167 atoms): 114 to 1,337 s each on 16 vCPUs (AMD EPYC, Intel Xeon).", "HSE06 single point, 4 runs (167 atoms): 432 to 1,443 s each on 16 vCPUs (AMD EPYC, Intel Xeon)."]}